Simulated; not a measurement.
{"formula": "Hf3Co2NiGa3", "space_group": "P-62m", "property": "altermagnetism and spin splitting", "method": {"name": "r²SCAN", "program": "dft", "known_error": "Its classing of a given order agreed with a second analysis for all 137 antiferromagnets in our tests, and r²SCAN overstated the largest splitting by 40% in the one metal that we set against photoemission (Yang et al., arXiv:2405.12575)."}, "notes": ["The remaining notes are on the crystal's structure and ground state.", "r²SCAN can give a metal moments that are too large, or that the real one lacks, and can choose the wrong order."], "caution": "Some of these results are doubtful; see the notes after them.", "values": {"is_altermagnet": true, "largest_spin_moment_within_a_sphere_μB": 0.89, "wave_type": "i", "mean_splitting_in_the_top_1_eV_of_filled_states_eV": 0.01, "mean_splitting_in_the_bottom_1_eV_of_empty_states_eV": 0.007, "largest_splitting_in_those_filled_states_eV": 0.076, "largest_spin_polarisation_of_a_current_percent": 0, "is_clearly_below_other_sorts_of_order": null, "best_other_order_less_best_altermagnet_meV_per_magnetic_atom": 6.2}, "structure": {"cell": {"a": 6.939, "c": 3.248}, "sites": [["Hf", "3f", 0.4014, 0, 0], ["Co", "2d", "1/3", "2/3", 0.5], ["Ni", "1a", 0, 0, 0], ["Ga", "3g", 0.736, 0, 0.5]], "relaxed_in": "r²SCAN", "starting_structure": "a calculated one from the Open Quantum Materials Database"}, "ground_state": {"method": "r²SCAN", "program": "dft", "energy_above_hull_meV_per_atom": 0, "magnetic_order": "antiferromagnetic"}, "notes_on_the_results": {"notes": ["Those differ slightly, which adds to the error of any difference between the runs, and can by itself fail a check.", "In the calculated order, spins are parallel out to 3.25 Å, and opposed in all of the Co–Co pairs at 4.01 Å and in all at 5.16 Å. The real crystal's pattern can be another.", "It is an altermagnet, of i-wave type. No translation or inversion takes one spin's atoms to the other's, but a twofold rotation does. So the two spins' bands are split, with a sign that changes across six surfaces through Γ. Of the orders that were searched, the best that isn't an altermagnet lies 6.2 meV per Co higher. That compares the best order of each sort on the structure and k-points of the search's rougher runs, and so leaves out what each gains by relaxing. An order that alternates from cell to cell is no altermagnet. For each of the 3 distinct ways to double the cell, the one that is most like this order was also run, with no atom moved from this order's own relaxed structure. The lowest of those, which alternates across the (100) planes, lies 6.2 meV per Co higher. The energy that is given for the best other order counts the lowest of the doubled cells too.", "The splittings leave out spin–orbit coupling, and are between each band and the same band of the other spin at its k-point. A mean splitting is over a mesh of 1,009 k-points that is skewed to keep off the planes where symmetry allows no splitting. The largest splitting found in the top 1 eV of the filled states is 0.076 eV, between −0.64 and −0.57 eV from the Fermi level, at a point near k = (0.35, 0.17, 0.2). Bands are paired in order of energy, which understates a splitting where they cross. By its symmetry, a current is unpolarised in every direction. Here k is in the reciprocal axes of the conventional cell."]}, "run_times": {"this_property": ["r²SCAN single point with band energies (9 atoms, 735 k-points, bands at 504 k-points, spin-polarised): 60 s on 16 vCPUs (AMD EPYC).", "r²SCAN single point (9 atoms, 432 k-points, spin-polarised): 46 s on 4 vCPUs (AMD EPYC).", "r²SCAN single point (18 atoms, 216 k-points, spin-polarised): 57 s on 16 vCPUs (AMD EPYC).", "r²SCAN single point, 4 runs (18 atoms, spin-polarised): from 47 s (6×6×6 k-mesh) to 1.8 min (216 k-points) on 16 vCPUs (AMD EPYC), summing to 5.1 min.", "Together these used 1.9 vCPU-hours."]}}